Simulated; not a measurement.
{"formula": "BiCd2PaO6", "space_group": "R3", "property": "band gap", "method": {"name": "HSE06, without phonons or spin–orbit coupling, but for the values that name the coupling", "program": "dft", "known_error": "In our three tests on gaps that end in an empty f level, HSE06 without spin–orbit coupling lay 0 to 1.1 eV above the measured optical gap."}, "notes": ["HSE06's band edges were sought on its k-mesh, at points where the ground state's bands lie at or near their edges, and where its own levels pointed to a narrower gap. So a place that symmetry doesn't fix is usually taken from those bands, and is only rough.", "The change that spin–orbit coupling makes to the gap is from HSE06 made self-consistent with it.", "Coordinates of k are in the reciprocal axes of the conventional cell.", "The remaining notes are on the crystal's structure and ground state.", "Few compounds of Pa have been made, so a missing competing phase is likelier than usual."], "structure": {"cell": {"a": 5.826, "c": 15.336}, "sites": [["Bi", "3a", 0, 0, 0], ["Cd", "3a", 0, 0, 0.2175], ["Cd", "3a", 0, 0, 0.7202], ["Pa", "3a", 0, 0, 0.5041], ["O", "9b", 0.0012, 0.2857, 0.5975], ["O", "9b", 0.0139, 0.6442, 0.7684]], "relaxed_in": "r²SCAN", "starting_structure": "a calculated one from the Alexandria database"}, "values": {"band_gap_eV": 3.65, "gap_type": "indirect", "valence_top_at": "zone-boundary point k = (0.5, 0, 0.5)", "conduction_bottom_at": "near k = (0, 0, 0.75)", "least_direct_gap_eV": 3.98, "least_direct_gap_at": "near k = (0, 0, 0.75)", "band_gap_with_spin_orbit_eV": 3.41, "least_direct_gap_with_spin_orbit_eV": 3.72}, "ground_state": {"method": "r²SCAN", "program": "dft", "energy_above_hull_meV_per_atom": 71, "band_gap_eV": 2.71, "band_gap_with_spin_orbit_eV": 2.53, "magnetic_order": "none"}, "run_times": {"this_property": ["HSE06 single point (10 atoms, 4×4×4 k-mesh): 34 s on 16 vCPUs (Intel Xeon).", "HSE06 single point with band energies, 2 runs (10 atoms): 17 s (3×3×3 k-mesh, bands at 4 k-points) and 36 s (4×4×4 k-mesh, bands at 2 k-points) on 16 vCPUs.", "HSE06+SOC single point with band energies (10 atoms, 3×3×3 k-mesh, bands at 4 k-points): 65 s on 16 vCPUs (AMD EPYC).", "Together these used 41 vCPU-minutes."]}}